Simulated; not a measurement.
{"formula": "GeTe3", "space_group": "Pmm2", "property": "Bader charges", "method": {"name": "r²SCAN+rVV10, with Bader's analysis of the density", "program": "our DFT code", "known_error": "In our tests on over 100 crystals, our DFT code's and VASP's mean charges of an element differed by 0.01 e in the median, and by about 0.3 e at most, in perchlorates, where our DFT code's match a calculation with all the electrons."}, "notes": ["Sites are numbered by element in the order of the structure's list, and are given only where an element's atoms differ by 0.05 e or more.", "A Bader charge is not an oxidation state: in a salt it's usually smaller, and in an alloy it also counts how the atoms share the space.", "Our own script averages the atoms' charges, and gives any maximum of the density on a bond between two like atoms of a non-metal or metalloid to those atoms.", "Electrons between the atoms, as in an electride, count as an atom's unless the density has a maximum there.", "The values leave out spin–orbit coupling."], "values": {"mean_charges_e": {"Ge": 0.38, "Te": -0.13}, "charges_of_unlike_sites_e": {"Te1": -0.13, "Te2": -0.25, "Te3": 0.0}, "mean_basin_volumes_Å3": {"Ge": 23.2, "Te": 32.3}}, "structure": {"cell": {"a": 4.214, "b": 6.203, "c": 4.598}, "sites": [["Ge", "1a", 0, 0, 0], ["Te", "1b", 0, 0.5, 0.0399], ["Te", "1c", 0.5, 0, 0.5905], ["Te", "1d", 0.5, 0.5, 0.5475]], "relaxed_in": "r²SCAN+rVV10", "starting_structure": "a calculated one from the Alexandria database"}, "ground_state": {"method": "r²SCAN+rVV10", "program": "our DFT code", "energy_above_hull_meV_per_atom": 93, "magnetic_order": "none"}, "repeats": [{"of": "Bader's analysis", "report": ["The program critic2 divided VASP's r²SCAN+rVV10 density of our DFT code's structure among the atoms by Bader's method.", "Bader charges, in e, as each element's mean: Ge +0.38 and Te −0.13.", "Where an element's atoms differ, their charges by site are: Te1 −0.13, Te2 −0.25 and Te3 +0.00."]}], "run_times": {"this_property": ["Our DFT code, r²SCAN+rVV10 single point with Bader charges (4 atoms, 1,728 k-points): 16 s on 16 vCPUs (AMD EPYC)."]}}